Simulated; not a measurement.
{"formula": "Ag2CrO4", "space_group": "Fd-3m", "property": "Seebeck coefficient against doping and temperature", "of": {"carriers": "holes"}, "method": {"name": "Boltzmann equation at a constant relaxation time, on r²SCAN's bands with spin–orbit coupling", "program": "The DFT code and BoltzTraP2 26.3.1", "known_error": "In our only tests with gaps over 1 eV in r²SCAN, on three oxides and TiCoSb, whose gaps reach 2.2 eV, it fell short of all 14 measured coefficients, typically by a third."}, "notes": ["BoltzTraP2 interpolated the bands from 48 k-points that symmetry leaves distinct, and misses further points near the edges by about 3 meV.", "Each mass is that of one parabolic band with as many holes and the same conductivity or Seebeck coefficient. Those are of the holes alone, and count the undoped crystal's own among them.", "While one sign of carrier conducts, the coefficient depends on how the relaxation time changes with energy, and not on its length. The second set of values has scattering in proportion to the density of states, which in doped crystals missed measurements by more, nearly always falling short, and sometimes had the wrong sign.", "Doping only moves the Fermi level in the static crystal's bands, which is crude at 10²¹ per cm³. Phonon drag and polarons are left out, and whether the crystal can be so doped or so heated isn't calculated.", "The remaining notes are on the crystal's structure and ground state.", "The gap in r²SCAN is typically 20 to 30% too narrow, by our tests."], "caution": "Some of these results are doubtful; see the notes after them.", "structure": {"origin_choice": 2, "cell": {"a": 8.991}, "sites": [["Ag", "16c", 0, 0, 0], ["Cr", "8b", 0.375, 0.375, 0.375], ["O", "32e", 0.2686, 0.2686, 0.2686]], "relaxed_in": "r²SCAN", "starting_structure": "a guess, made by putting other elements into another crystal's structure, and relaxing or resizing it with learned potentials"}, "values": {"net_doping_per_cm3": [1e+18, 1e+19, 1e+20, 1e+21], "seebeck_coefficient_microvolt_per_K": {"300 K": [598, 402, 228, 113], "600 K": [750, 552, 358, 186], "900 K": [775, 614, 417, 228]}, "seebeck_coefficient_with_scattering_by_density_of_states_microvolt_per_K": {"300 K": [489, 294, 118, 36], "600 K": [623, 425, 234, 88], "900 K": [692, 507, 312, 138]}, "conductivity_over_relaxation_time_1e18_per_ohm_m_s": {"300 K": [0.014, 0.14, 1.3, 11], "600 K": [0.011, 0.11, 1.1, 9.8], "900 K": [0.0092, 0.088, 0.88, 8.2]}, "undoped_seebeck_coefficient_microvolt_per_K": {"900 K": 19}, "undoped_seebeck_coefficient_with_scattering_by_density_of_states_microvolt_per_K": {"900 K": 413}, "undoped_conductivity_over_relaxation_time_1e18_per_ohm_m_s": {"900 K": 0.0024}, "undoped_carriers_of_each_sign_per_cm3": {"900 K": 1.4e+17}, "fermi_level_below_the_valence_band_top_eV": {"300 K": [-0.11, -0.05, 0.02, 0.12], "600 K": [-0.3, -0.18, -0.05, 0.09], "900 K": [-0.52, -0.34, -0.16, 0.03]}, "conductivity_mass_in_electron_masses": {"300 K": [2.0, 2.0, 2.2, 2.5], "600 K": [2.6, 2.6, 2.6, 2.9], "900 K": [3.2, 3.2, 3.2, 3.4]}, "seebeck_mass_in_electron_masses": {"300 K": [2.2, 2.3, 2.6, 4.2], "600 K": [3.6, 3.6, 3.7, 4.2], "900 K": [3.9, 3.9, 4.0, 4.0]}, "highest_power_factor_over_relaxation_time_1e10_W_per_m_K2_s": {"300 K": 14, "600 K": 34, "900 K": 42}, "doping_at_that_power_factor_per_cm3": {"300 K": 1e+21, "600 K": 1e+21, "900 K": 1e+21}, "seebeck_coefficient_at_that_power_factor_microvolt_per_K": {"300 K": 113, "600 K": 186, "900 K": 228}, "gap_of_these_bands_eV": 1.43}, "ground_state": {"method": "r²SCAN", "program": "dft", "energy_above_hull_meV_per_atom": 0, "magnetic_order": "none"}, "notes_on_the_results": {"notes": ["The undoped crystal's own electrons and holes change the coefficient by 10 μV/K or more up to 10¹⁸ per cm³ at 900 K, and the second set's often at heavier doping and lower temperature too. Those values hang on the gap, and on giving electrons and holes the same relaxation time. r²SCAN usually makes a gap too narrow. HSE06 gives these bands a gap of 2.42 eV.", "The bands have a gap of 1.43 eV, against a gap of 1.49 eV without spin–orbit coupling.", "Within 0.3 eV of their top, the valence bands have maxima at Γ (one valley) and at Γ (one valley, shared by 2 bands, 0.08 eV lower).", "The undoped values hang on the gap, and the coefficient above all on the assumption that electrons and holes have the same relaxation time. At 300 and 600 K the gap is too wide for the sums to give them.", "The highest power factor is sought among the dopings of 10¹⁷ to 10²¹ per cm³ that give the coefficient the carriers' own sign, and leave the Fermi level within 0.5 eV of the gap. At 300, 600 and 900 K it is still rising at one of those limits."]}, "run_times": {"this_property": ["r²SCAN+SOC single point with band energies, 2 runs (14 atoms, 4×4×4 k-mesh): 7 s (bands at 16 k-points) and 12 s (bands at 60 k-points) on 16 vCPUs (AMD EPYC).", "BoltzTraP2, band interpolation and Boltzmann transport (14 atoms, 13 bands, 48 irreducible k-points): 7 s on 4 vCPUs (Intel Xeon).", "BoltzTraP2, band interpolation and search for valleys (14 atoms, 13 bands, 48 irreducible k-points): 2 s on 4 vCPUs (Intel Xeon).", "Together these used 5.7 vCPU-minutes."]}}